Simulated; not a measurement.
{"formula": "CaMgBe2H8", "space_group": "P-3", "property": "spin–orbit splittings at the band edges", "method": {"name": "r²SCAN with spin–orbit coupling", "program": "dft", "known_error": "In our tests on 11 semiconductors with no atom heavier than tellurium, r²SCAN's split-off energies were typically 5% under the measured ones (in Carrier and Wei, arXiv:cond-mat/0403409), while its gaps are usually too narrow, and its spin splittings have had only one test against measurement (Sakano et al., arXiv:1205.3005)."}, "notes": ["The bands, and so the gap, were made self-consistent with spin–orbit coupling, with no atom moved.", "The crystal has an inversion, which with time reversal keeps every level twofold, so no band's spins are split.", "Coordinates of k are in the reciprocal axes of the conventional cell.", "The remaining notes are on the crystal's structure and ground state.", "The gap in r²SCAN is typically 20 to 30% too narrow, by our tests."], "values": {"r²SCAN_gap_without_the_coupling_eV": 4.51, "r²SCAN_gap_with_the_coupling_eV": 4.51, "valence_top_at": "near k = (0, 0.08, 0.02)", "conduction_bottom_at": "M", "valence_spin_splitting_meV": 0, "valence_spin_splitting_coefficient_α_eV_Å": 0, "conduction_spin_splitting_meV": 0, "conduction_spin_splitting_coefficient_α_eV_Å": 0}, "structure": {"cell": {"a": 4.401, "c": 6.648}, "sites": [["Ca", "1a", 0, 0, 0], ["Mg", "1b", 0, 0, 0.5], ["Be", "2d", "1/3", "2/3", 0.2494], ["H", "2d", "1/3", "2/3", 0.0351], ["H", "6g", 0.0495, 0.3377, 0.3059]], "relaxed_in": "r²SCAN", "starting_structure": "a calculated one from the Alexandria database"}, "ground_state": {"method": "r²SCAN", "program": "dft", "energy_above_hull_meV_per_atom": 5, "magnetic_order": "none"}, "notes_on_the_results": {"notes": ["Without the coupling, neither edge is a threefold level that lies clear of the other bands, so no split-off energy is given."]}, "run_times": {"this_property": ["r²SCAN+SOC single point with band energies (12 atoms, 81 k-points, with a search for the band edges over many further k-points): 6 s on 16 vCPUs (AMD EPYC)."]}}